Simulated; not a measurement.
{"formula": "Ba2CoPdO6", "space_group": "C2/m", "property": "band gap", "method": {"name": "HSE06, without phonons or spin–orbit coupling", "program": "dft", "known_error": "In our tests HSE06 and r²SCAN disagreed on which magnets are half-metals, as on Co₂MnSi and Co₂FeSi, and we have no test of one spin's gap against measurement."}, "notes": ["HSE06 exaggerates a metal's splitting of the spins, and can make a half-metal of one that really has no such gap, or no moments.", "The calculation keeps the crystal's symmetry, so it could miss a gap that needs orbitals or charges to order, or atoms to pair.", "Spin–orbit coupling, which is left out, can open a gap in a partly filled 4d or 5d shell.", "The remaining notes are on the crystal's structure and ground state.", "r²SCAN+U can choose the wrong magnetic order, or give one to a crystal that really has none.", "With a U, an order of the d orbitals can distort a crystal far more than it really does."], "caution": "Some of these results are doubtful; see the notes after them.", "values": {"band_gap_eV": 0.0, "gap_of_one_spin_eV": 2.51, "sizes_of_the_largest_moments_within_atomic_spheres_μB": {"Co": 2.96, "O": 0.27, "Pd": 0.13}}, "structure": {"cell": {"a": 9.797, "b": 5.773, "c": 10.165, "beta": 110.43}, "sites": [["Ba", "4i", 0.1218, 0, 0.3747], ["Ba", "4i", 0.2924, 0, 0.8715], ["Co", "2a", 0, 0, 0], ["Co", "2d", 0, 0.5, 0.5], ["Pd", "4i", 0.408, 0, 0.233], ["O", "4i", 0.1971, 0, 0.1127], ["O", "4i", 0.3943, 0, 0.6193], ["O", "8j", 0.0415, 0.2505, 0.8759], ["O", "8j", 0.1199, 0.2783, 0.6264]], "relaxed_in": "r²SCAN+U (U = 2.3 eV on Co)", "starting_structure": "a calculated one from the Alexandria database"}, "ground_state": {"method": "r²SCAN+U", "program": "dft", "energy_above_hull_meV_per_atom": 50, "band_gap_eV": 0.0, "magnetic_order": "ferrimagnetic", "kind_of_order_is_decided_in_this_method": false}, "notes_on_the_results": {"notes": ["The bands touch, cross or nearly do, so any gap is under 0.05 eV.", "The band edges aren't followed once the gap has closed, so how far the bands overlap or have crossed is unknown.", "It is a half-metal in HSE06: the majority spin has a gap of 2.51 eV, with the Fermi level about 0.4 eV above the gap's lower edge.", "HSE06's state is the lower of two that were found with the d or f orbitals filled differently, by 1 meV per atom.", "In r²SCAN+U it is a half-metal too.", "The remaining notes are on the crystal's structure and ground state.", "The crystal's relaxation began in space group R-3m with 20 atoms in the primitive cell, and didn't keep that symmetry.", "The magnetic order is undecided, since the lowest states are too close to rank with confidence.", "The crystal comes out as a metal with its U, which suits insulators: a U favours moments, and an order of charges or orbitals that would open a gap can be missed."]}, "run_times": {"this_property": ["HSE06 single point with band energies, 2 runs (20 atoms, 64 k-points, bands at 15 k-points, spin-polarised): 2.6 to 2.7 min each on 16 vCPUs (AMD EPYC).", "PBEsol+U single point, 6 runs (20 atoms, 15 k-points, spin-polarised): 10 to 14 s each on 4 vCPUs (AMD EPYC), summing to 76 s.", "PBEsol+U search for the lowest filling of the orbitals (20 atoms, 15 k-points, spin-polarised, light settings): 81 s on 4 vCPUs (AMD EPYC).", "Together these used 95 vCPU-minutes."]}}